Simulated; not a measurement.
{"formula": "Ce3MgAlS7", "space_group": "P6_3", "property": "relaxed structure and formation energy", "method": {"name": "r²SCAN", "program": "dft", "known_error": "On compounds other than oxides and halides in our tests, it missed measured formation enthalpies by 0.06 eV per atom and volumes by 1.6% on average."}, "notes": ["A learned potential took the relaxation's first steps, and DFT finished it. No distortion of lower symmetry was looked for, except any that an order of spins or orbitals brings, so the crystal may be unstable against one.", "The hull is built from a list of measured and predicted phases of these elements, in the same method. Most of those were relaxed by a learned potential and then loosely by DFT, which in a few left the potential's cell as it was.", "A label such as S1 counts that element's sites, in the structure's order.", "Our list of phases has no other structure of this formula, so none was compared.", "r²SCAN leaves the 4f electron of trivalent Ce at the Fermi level, which can make an insulator a metal. A partly filled 4f shell has several states in r²SCAN, and a calculation can end in one that is up to 0.1 eV per atom above the lowest.", "r²SCAN can choose the wrong magnetic order, or give one to a crystal that really has none.", "The moment on Ce is the spin alone, without the orbital moment, which opposes the spin and is usually larger."], "caution": "Some of these results are doubtful; see the notes after them.", "structure": {"cell": {"a": 10.133, "c": 6.116}, "sites": [["Ce", "6c", 0.1421, 0.3767, 0], ["Mg", "2a", 0, 0, 0.2965], ["Al", "2b", "1/3", "2/3", 0.42], ["S", "2b", "1/3", "2/3", 0.7839], ["S", "6c", 0.0918, 0.2361, 0.5537], ["S", "6c", 0.1008, 0.5809, 0.2723]], "relaxed_in": "r²SCAN", "before_relaxation": {"source": "a calculated one from the Materials Project", "space_group": "P6_3", "cell": {"a": 10.114, "c": 6.101}, "sites": [["Ce", "6c", 0.1404, 0.3758, 0], ["Mg", "2a", 0, 0, 0.2923], ["Al", "2b", "1/3", "2/3", 0.4193], ["S", "2b", "1/3", "2/3", 0.7873], ["S", "6c", 0.0908, 0.2377, 0.5494], ["S", "6c", 0.0993, 0.5805, 0.2704]]}}, "values": {"formation_energy_eV_per_atom": -2.081, "energy_above_hull_meV_per_atom": 0, "cohesive_energy_eV_per_atom": 5.24, "band_gap_eV": 0.9, "gap_is_direct": true, "least_direct_gap_eV": 0.9, "density_g_per_cm3": 4.25, "volume_Å3_per_atom": 22.66, "magnetic_order": "ferromagnetic", "kind_of_order_is_decided_in_this_method": false, "net_moment_μB_per_formula_unit": 3.0, "dimensions_of_bonding": 3, "is_polar": true, "nearest_neighbours_Å": {"Al–S": 2.23, "Mg–S": 2.56, "Ce–S": 2.85}, "neighbours": {"Ce": "8 S (7 at 2.85 to 3.04 and 1 at 3.61 Å) and 1 Mg at 3.56 Å [1 more S at 4.26 Å]", "Mg": "6 S (3 at 2.56 and 3 at 2.61 Å) [MgS₆ octahedron]", "Al": "4 S (1 at 2.23 and 3 at 2.25 Å) [AlS₄ tetrahedron, angles 105 to 114°]", "S1": "1 Al at 2.23 Å and 3 Ce at 2.91 Å", "S2": "2 Mg at 2.56 and 2.61 Å (72° apart) and 4 Ce (3 at 2.91 to 3.00 and 1 at 3.61 Å)", "S3": "1 Al at 2.25 Å and 3 Ce (1 at 2.85, 1 at 2.95 and 1 at 3.04 Å)"}, "shortest_distances_of_other_pairs_Å": {"Mg–Mg": 3.06, "Ce–Al": 3.65}, "lowest_mixture_of_other_formulas": [{"formula": "Ce9Al5S21", "space_group": "R3", "share_of_atoms": 0.583, "formation_energy_eV_per_atom": -2.037, "structure_is_by_analogy": true}, {"formula": "Ce2S3", "space_group": "Pnma", "share_of_atoms": 0.25, "formation_energy_eV_per_atom": -2.422, "structure_is_from": "the Materials Project"}, {"formula": "MgS", "space_group": "Fm-3m", "share_of_atoms": 0.167, "formation_energy_eV_per_atom": -1.677, "structure_is_from": "the Materials Project"}], "energy_above_that_mixture_meV_per_atom": -8}, "notes_on_the_results": {"notes": ["Through its 8 S, Ce shares faces with 2 Ce and 2 Mg, edges with 4 Ce and 1 Al, and corners with 6 Ce, 2 Mg and 2 Al. Through its 6 S, Mg shares faces with 6 Ce and 2 Mg, and corners with 6 Ce. Through its 4 S, Al shares edges with 3 Ce, and corners with 6 Ce.", "The formation energy is relative to fcc Ce, hcp Mg, fcc Al and orthorhombic S₈.", "The relaxed crystal is itself among the listed phases, one from the Materials Project, and the Materials Project or the COD lists a sample in its space group.", "The magnetic order is undecided, since the runs disagree on how the lowest states rank.", "The band gap is direct, at K. Both edges of the gap belong to the majority spin. The valence bands are as high at A, to within 0.01 eV.", "Beside the open 4f shell of trivalent Ce, the gap in r²SCAN usually opens at the 4f levels, and one of this size was typically a third of HSE06's in our tests."]}, "run_times": {"relaxation_and_ground_state": ["The learned potential PET-MAD, first guess at the structure, which DFT may not use (24 atoms): 17 s on 4 vCPUs (AMD EPYC).", "r²SCAN single point, 2 runs (24 atoms): 74 s (45 k-points, light settings) and 19 min (36 k-points, spin-polarised) on 4 vCPUs (AMD EPYC).", "r²SCAN single point, 18 runs (spin-polarised): from 89 s (24 atoms, 45 k-points, light settings) to 56 min (48 atoms, 36 k-points, light settings) on 16 vCPUs (AMD EPYC), summing to 5.1 h.", "r²SCAN single point, 3 runs (spin-polarised): from 33 min (24 atoms, 96 k-points) to 83 min (48 atoms, 48 k-points) on 32 vCPUs (AMD EPYC), summing to 3.2 h.", "r²SCAN relaxation, with its SCF unconverged (24 atoms, 45 k-points, spin-polarised): 2.6 min on 16 vCPUs (AMD EPYC).", "r²SCAN relaxation (24 atoms, 45 k-points, spin-polarised, 9 steps): 18 min on 16 vCPUs (AMD EPYC).", "r²SCAN single point, with its SCF unconverged, 2 runs (spin-polarised): 4.0 min (24 atoms, 45 k-points, light settings) and 28 min (48 atoms, 48 k-points) on 16 vCPUs (AMD EPYC).", "r²SCAN single point with band energies, 2 runs (24 atoms, 96 k-points, spin-polarised): 11 min (bands at 20 k-points) and 14 min (bands at 57 k-points) on 16 vCPUs (AMD EPYC).", "Together these used 206 vCPU-hours."]}}